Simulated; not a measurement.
{"formula": "Li4Mn3V(PO4)4", "space_group": "Pm", "property": "orbital make-up of the electronic states", "method": {"name": "r²SCAN+U (U = 1.7 eV on Mn and 1 eV on V), with Löwdin's projections of the states", "program": "our DFT code", "known_error": "In our tests on eleven compounds of Cr to Ni, VASP's U, which acts on other orbitals than our DFT code's, gave the d states 1 to 9 points more of the valence edge, in one made the lowest empty state another band's, and moved the d states' centre up by up to 0.4 eV and the anion's p down by up to 0.6 in the five where those were compared, while another choice of orbitals often changes a share by 10 to 60% of itself."}, "notes": ["Our DFT code projects the states on free atoms' orbitals, made orthogonal by Löwdin's method, and our own script averages over energy, so counts and shares are approximate.", "A shell's centre is the mean energy of the middle 80% of its filled states, over all its element's atoms, and its marks are the means around their 10% and 90% points. Its count includes its share of the bonds, so a formally empty shell has one too.", "What a shell has below the lowest energy that is counted, as in the 2s bands of N, O and F, is left out, so its count can be short.", "Energies are from the valence-band top, and states are counted down to −12 eV. A shell may have gaps between its marks, so its centre is a mean and needn't be a level. Weight in a distant band can pull a mark far out, and the centre too.", "The U lowers the filled states of the shell that it acts on and raises the empty ones, so these figures depend on its size.", "The shares of the highest filled and the lowest empty state are means over any states that are degenerate with them. Those within 0.3 eV can differ, since a flatter band nearby can outweigh that state.", "The remaining notes are on the crystal's structure and ground state.", "In our tests on oxides, the gap in r²SCAN with a U missed measured ones by 0.5 eV on average, and was about as often too wide as too narrow.", "r²SCAN+U can choose the wrong magnetic order, or give one to a crystal that really has none."], "caution": "Some of these results are doubtful; see the notes after them.", "structure": {"cell": {"a": 4.721, "b": 6.085, "c": 10.415, "beta": 89.95}, "sites": [["Li", "2c", 0, 0.2485, 0], ["Li", "2c", 0.4992, 0.2521, 0.4983], ["Mn", "1a", 0.0286, 0, 0.7187], ["Mn", "1a", 0.4699, 0, 0.2219], ["Mn", "1b", 0.527, 0.5, 0.78], ["V", "1b", 0.9753, 0.5, 0.2766], ["P", "1a", 0.5894, 0, 0.9101], ["P", "1a", 0.9068, 0, 0.4101], ["P", "1b", 0.0881, 0.5, 0.5892], ["P", "1b", 0.4074, 0.5, 0.0936], ["O", "1a", 0.2296, 0, 0.4065], ["O", "1a", 0.2664, 0, 0.9064], ["O", "1a", 0.7116, 0, 0.0474], ["O", "1a", 0.783, 0, 0.5472], ["O", "1b", 0.2099, 0.5, 0.4518], ["O", "1b", 0.2871, 0.5, 0.9562], ["O", "1b", 0.73, 0.5, 0.0978], ["O", "1b", 0.7656, 0.5, 0.5945], ["O", "2c", 0.222, 0.2989, 0.6592], ["O", "2c", 0.2712, 0.2988, 0.1633], ["O", "2c", 0.7223, 0.2017, 0.8407], ["O", "2c", 0.7741, 0.2024, 0.341]], "relaxed_in": "r²SCAN+U (U = 1.7 eV on Mn and 1 eV on V)", "starting_structure": "a calculated one from the Materials Project"}, "values": {"filled_shells": {"Mn 3d": {"electrons_per_atom": 5.2, "centre_eV": -3.72, "lower_mark_eV": -6.5, "upper_mark_eV": -2.0}, "V 3d": {"electrons_per_atom": 3.5, "centre_eV": -0.78, "lower_mark_eV": -5.9, "upper_mark_eV": -0.1}, "P 3p": {"electrons_per_atom": 1.1, "centre_eV": -8.04, "lower_mark_eV": -8.7, "upper_mark_eV": -5.8}, "O 2p": {"electrons_per_atom": 5.1, "centre_eV": -5.79, "lower_mark_eV": -8.9, "upper_mark_eV": -3.5}}, "shares_within_0.3_eV_of_the_valence_band_top_percent": {"V 3d": 90, "O 2p": 8, "the rest": 1}, "shares_within_0.3_eV_of_the_conduction_band_bottom_percent": {"Mn 3d": 14, "O 2p": 4, "P 3p": 1, "V 3d": 1, "the rest": 81}, "shares_of_the_highest_filled_state_percent": {"V 3d": 88, "O 2p": 11, "the rest": 1}, "shares_of_the_lowest_empty_state_percent": {"Mn 3d": 5, "O 2p": 2, "V 3d": 1, "P 3p": 1, "the rest": 91}, "other_spins_edge_below_the_valence_band_top_eV": 1.65, "other_spins_edge_above_the_conduction_band_bottom_eV": 0.04, "top_and_bottom_have_opposite_spins": true}, "ground_state": {"method": "r²SCAN+U", "program": "our DFT code", "energy_above_hull_meV_per_atom": 4, "magnetic_order": "ferrimagnetic", "kind_of_order_is_decided_in_this_method": false}, "notes_on_the_results": {"notes": ["The rest of the states lies in shells that aren't named, such as most elements' outer s, or in no orbital, as between the atoms. At the conduction-band bottom it is so large that the named shells are a poor description. Most metals' empty p shells aren't projected on, so their neighbours' counts and shares take in part of that weight.", "The remaining notes are on the crystal's structure and ground state.", "The magnetic order is undecided, since the lowest states are too close to rank with confidence."]}, "run_times": {"this_property": ["Our DFT code, r²SCAN+U single point with density of states (28 atoms, 72 k-points, 648-point k-mesh for the density of states, spin-polarised): 2.4 min on 16 vCPUs (AMD EPYC)."]}}